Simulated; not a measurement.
{"formula": "Ca2RhSi2", "space_group": "C2/m", "property": "plasma frequency and Fermi velocity", "method": {"name": "r²SCAN", "program": "The DFT code and BoltzTraP2 26.3.1", "known_error": "In our tests on 28 metals, its plasma frequencies missed the measured ones by 13% in the median and were mostly too high, most of all in the magnets Fe and FeSn, at 1.7 and 2.6 times the measured."}, "notes": ["BoltzTraP2 interpolated the bands from 295 irreducible k-points. The sums over the Fermi surface are at 300 K, without spin–orbit coupling. The plasma frequency is Drude's, unscreened. All electrons are taken to have one mean free path λ, which isn't calculated. Correlations that make electrons heavier are left out."], "values": {"plasma_frequency_eV": 2.91, "rms_fermi_velocity_1e5_m_per_s": 4.19, "resistivity_times_mean_free_path_1e-16_ohm_m2": 25.6, "lowest_plasma_frequency_eV": 1.86, "highest_plasma_frequency_eV": 4.08, "resistivity_times_mean_free_path_along_best_axis_1e-16_ohm_m2": 13.5, "resistivity_times_mean_free_path_along_worst_axis_1e-16_ohm_m2": 57.8}, "structure": {"cell": {"a": 10.837, "b": 4.269, "c": 10.256, "beta": 119.94}, "sites": [["Ca", "4i", 0.0072, 0, 0.1783], ["Ca", "4i", 0.187, 0, 0.6069], ["Rh", "4i", 0.273, 0, 0.1215], ["Si", "4i", 0.3464, 0, 0.9389], ["Si", "4i", 0.5001, 0, 0.6202]], "relaxed_in": "r²SCAN", "starting_structure": "a calculated one from the Open Quantum Materials Database"}, "ground_state": {"method": "r²SCAN", "program": "dft", "energy_above_hull_meV_per_atom": 49, "magnetic_order": "none"}, "notes_on_the_results": {"notes": ["The plasma frequency is 4.08 eV along b, 2.31 normal to the bc plane and 1.86 along c, with a root mean square of 2.91. On their own k-mesh, these sums have 0.38 states per eV and atom at the Fermi level.", "The resistivity times λ is 13.5 × 10⁻¹⁶ Ω m² along b, 38.7 at 4° from the normal to the bc plane and 57.8 at 4° from c, with a harmonic mean of 25.6."]}, "run_times": {"this_property": ["r²SCAN single point with band energies, 3 runs (10 atoms, 240 k-points): from 10 s (bands at 124 k-points) to 16 s (bands at 295 k-points) on 16 vCPUs, summing to 41 s.", "BoltzTraP2, band interpolation and Boltzmann transport, 2 runs (10 atoms, 5 bands): 2 s (124 irreducible k-points) and 3 s (295 irreducible k-points) on 4 vCPUs (AMD EPYC).", "Together these used 11 vCPU-minutes."]}}